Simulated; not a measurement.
{"step": "Co(CH2CHCH)* → Co* + CH2CHCH*", "face": "CoAl(110)", "about": "Part of a network of reactions for the thermal atomic layer deposition of CoAl on itself. The slab was cut from the crystal at rev-vdW-DF2's lattice (a = 2.839 Å), and is 6.2 Å thick, with its lowest 50% of atoms held and Al and Co outermost. It's the face that NiAl and RhAl have lowest in rev-vdW-DF2, and its surface energy is 5% above that of CoAl's own lowest, (210), at the middle of the film's range of chemical potentials. In rev-vdW-DF2's tests of this slab with Cl, CO and an adatom, a finer k-mesh than the energies' moved an energy of adsorption by up to 0.02 eV (0.8%), a wider cell (where the site was the same) by 0.006 eV (0.3%), and more held layers by 0.04 eV (1.9%), where the percentages are of those energies' mean size. The clean slab has no moment in rev-vdW-DF2, but r²SCAN+rVV10 has a magnetic state that is 41 meV an atom lower, which isn't used.", "method": "Plane-wave PAW DFT in our DFT code. rev-vdW-DF2 made the structures and vibrations, from starts that learned potentials proposed, and r²SCAN+rVV10, optB88-vdW and RPBE are single points on those structures. optB88-vdW is close kin to rev-vdW-DF2, so their agreement shows little, and RPBE has no dispersion, so it binds large fragments too weakly. A star marks what is adsorbed. Each fragment is alone in its cell on a clean face, where a film that grows is crowded and rough. Energies are electronic, with no zero-point energy unless they say so. The slab is Al32Co32, with its lowest 32 atoms held, in a cell of 0.91 nm² by 22.5 Å, with a dipole correction. Its k-mesh is 2×2 shifted for structures and 3×3 shifted for energies, which are extrapolated from a Gaussian smearing of 0.2 eV. Each energy had a search for lower electronic states. rev-vdW-DF2's also tested for a magnet, and the other methods have spin only where it found one. Wavenumbers are with the slab held still, so by the reduced mass the stretch of a bond to one of its atoms is too low, by up to about half where that atom is much the lighter. Reactants and products are each at their lowest found, and apart, from runs that aren't among those timed here. Atoms count as bonded within 1.22 times the sum of their covalent radii plus 0.1 Å, and hollows of different stacking aren't told apart.", "search": "The learned potential PET-MAD began 32 scans, and refined the lowest, which it also tried at 24 other places. Another learned potential climbed from 32 copies of the lowest tops. DFT tried 3 of the lowest paths, and a lower one may exist. Moves between sites and conformers are taken to be faster than the step. One calculator jumped between all these structures, which is the likely cause of any warning on its trajectory's energy.", "known_errors": ["Against 15 barriers of small molecules on Ru, Rh, Ir and NiAl, derived from measurements (three are those of functionals that match molecular beams, one of them RPBE), the mean absolute error was 0.41 eV (46% of the mean size) in rev-vdW-DF2, 0.50 (55%) in r²SCAN+rVV10, 0.35 (39%) in optB88-vdW and 0.16 (18%) in RPBE. On average rev-vdW-DF2 put the 7 from the gas 0.56 eV (77%) too low, the 5 splittings on the surface 0.29 eV (31%) too low and the 3 recombinations 0.28 eV (22%) too high. In rev-vdW-DF2, 29 differences between them of over 0.2 eV (0.87 on average) were 58% off, and 86% had the right sign. So rev-vdW-DF2 missed our pass mark (0.2 eV and 25%, with differences under 50% off and 85% right in sign). RPBE met it. Trends between faces are barely tested. No measured case had a halogen, a precursor or a large ligand, or was on Mo or a silicide.", "In all 26 whole reactions that were checked against tabulated enthalpies (of metal halides, carbonyls and RuO₄), all four methods put the way from the gaseous precursor to the film too far uphill, by a mean 1.6 to 1.9 eV a molecule (47% to 57% of the mean size). Their spread doesn't show this error, and how it's shared among the steps is unknown.", "A random 162 steps were searched again on PET-MAD alone, about three times as hard and from another seed. In rev-vdW-DF2 its top was over 0.1 eV lower (about 14% of a typical barrier) in 24, and that much higher in 11. Only 10 of the lower ones were converged saddles that lead to the products, and those were at most 0.5 eV lower.", "As a test of the program alone, VASP made r²SCAN+rVV10 single points on the same structures for 1099 steps of smaller fragments without spin. Its barriers differed from our DFT code's by a mean 0.004 eV (0.6% of their mean size), and by at most 0.03."], "outcome": "The top is a saddle that was converged on DFT's forces, with a negative curvature along its mode. DFT relaxations from its two sides gave the structures before and after it. Those could stop at 0.05 eV/Å, so either may be a shelf and no true minimum.", "top_above_the_reactants_eV": {"rev-vdW-DF2": 0.32, "optB88-vdW": 0.33, "RPBE": 0.33}, "reaction_energy_eV": {"rev-vdW-DF2": -0.11, "optB88-vdW": -0.07, "RPBE": -0.12, "signs": "agree"}, "rates": {"about": "By transition-state theory, at kT/h over the highest in free energy of the top and the two sides, with no tunnelling, diffusion or count of equivalent paths. Where two fragments meet, a constant is per site, and is to be multiplied by both coverages. The adsorbate's atoms vibrate harmonically on a rigid slab, with imaginary modes and those under 50 cm⁻¹ raised to that, which understates the entropy of what is loosely bound.", "°C": [200, 300, 400], "forward": {"rev-vdW-DF2_zero_point_change_to_the_top_eV": 0.01, "rev-vdW-DF2_prefactor_over_the_top_at_300_°C_per_s": "3.7e+12", "log10_rate_constant_per_s": {"rev-vdW-DF2": [9.0, 9.6, 10.1], "r²SCAN+rVV10": [8.8, 9.4, 9.9], "optB88-vdW": [9.0, 9.6, 10.0], "RPBE": [9.0, 9.6, 10.1], "range": [0.2, 0.2, 0.2], "range_without_RPBE": [0.2, 0.2, 0.2]}}, "backward": {"rev-vdW-DF2_zero_point_change_to_the_top_eV": -0.01, "rev-vdW-DF2_prefactor_over_the_top_at_300_°C_per_s": "4.0e+12", "log10_rate_constant_per_s": {"rev-vdW-DF2": [8.1, 8.9, 9.4], "r²SCAN+rVV10": [8.5, 9.2, 9.7], "optB88-vdW": [8.4, 9.1, 9.7], "RPBE": [7.9, 8.7, 9.3], "range": [0.6, 0.5, 0.4], "range_without_RPBE": [0.4, 0.3, 0.3]}}}, "in_rev-vdW-DF2": {"apart": {"Co(CH2CHCH)*": "Co to 2 Al and 2 Co; C to 1 Al and 2 Co; C to 1 Co", "Co*": "Co to 2 Al and 2 Co", "CH2CHCH*": "C to 1 Al and 2 Co; C to 1 Co (×2)"}, "along_the_path": {"before": {"eV_against_the_top_on_the_structures_mesh": -0.1, "parting_Co1–C2_Å": 2.07, "bonded": "Co to 2 Al and 2 Co; C to 1 Al and 1 Co; C to 1 Co (×2)"}, "top": {"eV_against_the_top_on_the_structures_mesh": 0.0, "parting_Co1–C2_Å": 2.5, "bonded": "Co to 2 Al and 2 Co; C to 1 Al and 1 Co; C to 1 Co (×2)"}, "after": {"eV_against_the_top_on_the_structures_mesh": -0.07, "parting_Co1–C2_Å": 2.96, "bonded": "Co to 2 Al and 2 Co; C to 1 Al and 2 Co; C to 1 Co; C to 1 Al and 1 Co"}}, "at_the_top": {"bonds_to_the_slab_Å": {"Co1–Co(s)": [2.23, 2.24], "Co1–Al(s)": [2.53, 2.58], "C2–Co(s)": [1.94], "C2–Al(s)": [2.21], "C4–Co(s)": [2.07], "C6–Co(s)": [2.11]}, "own_bonds_Å": {"C2–H3": 1.12, "C2–C4": 1.44, "C4–H5": 1.1, "C4–C6": 1.43, "C6–H7": 1.1, "C6–H8": 1.1}, "bader_charge_e": -1.27, "bader_charges_e": {"Co1": -0.28, "C2": -0.63, "H3": -0.02, "C4": -0.1, "H5": 0.04, "C6": -0.3, "H7": -0.01, "H8": 0.03}, "work_function_eV": {"clean": 5.0, "with_it": 4.17}, "d_band_centre_of_the_bonded_atoms_when_clean_eV": -0.72, "moment_of_the_cell_μB": 3.83, "largest_move_of_a_slab_atom_Å": 0.27, "wavenumbers_cm-1": "61i 101 132 140 200 227 311 408 430 547 756 779 878 960 978 1056 1179 1228 1361 1433 2758 2881 3002 3021", "structure_Å": "Co1 0.00 0.00 1.52; C2 1.90 1.63 1.48; H3 2.58 0.84 1.90; C4 2.29 2.89 2.05; H5 3.18 2.93 2.68; C6 1.51 4.08 1.89; H7 0.41 3.97 2.03; H8 1.86 4.98 2.41; Al(s) -1.72 1.21 0.02; Al(s) 1.61 -1.18 -0.04; Co(s) -0.91 -1.18 -0.14; Co(s) 0.80 1.32 -0.09; Al(s) 3.34 1.10 -0.11; Co(s) 2.37 3.48 0.06"}}, "doubts": ["Some of these results are doubtful; see the notes after them."], "notes_on_the_results": {"doubts": ["Co(CH2CHCH)* has a moment, but r²SCAN+rVV10 would make the whole slab a magnet. So that method ran without spin, and its energy includes rev-vdW-DF2's change with spin, of -0.24 eV.", "Co* has a moment, but r²SCAN+rVV10 would make the whole slab a magnet. So that method ran without spin, and its energy includes rev-vdW-DF2's change with spin, of -0.68 eV.", "Co* has a moment in RPBE that differs from rev-vdW-DF2's by over 2 μB, so that energy may include the slab's own magnetism.", "Co* had the program's warning on its electronic state: unconfirmed state.", "The top has a moment, but r²SCAN+rVV10 would make the whole slab a magnet. So that method ran without spin, and its energy includes rev-vdW-DF2's change with spin, of -0.56 eV.", "The top had the program's warning on its electronic state: unconfirmed state."]}, "run_times": ["a search for a fragment's poses with the learned potential PET-MAD (72 atoms): 444 s on 16 vCPUs (AMD EPYC).", "a search for a step's saddles with the learned potential PET-MAD (72 atoms): 941 s on 16 vCPUs (AMD EPYC).", "rev-vdW-DF2 search for a saddle and its ends in our DFT code, with the learned potential PET-MAD choosing the steps, 2 runs (72 atoms): 795 to 947 s each on 16 vCPUs (AMD EPYC, Intel Xeon).", "rev-vdW-DF2 relaxation of a slab in our DFT code (64 atoms): 17 s on 16 vCPUs (AMD EPYC).", "rev-vdW-DF2 single point on a slab in our DFT code, with a search for lower electronic states, 4 runs (64 to 72 atoms): 11 to 610 s each on 16 vCPUs (AMD EPYC).", "r²SCAN+rVV10 single point on a slab in our DFT code, with a search for lower electronic states, 2 runs (64 to 72 atoms): 62 to 126 s each on 16 vCPUs (AMD EPYC).", "optB88-vdW single point on a slab in our DFT code, with a search for lower electronic states, 2 runs (64 to 72 atoms): 23 to 774 s each on 16 vCPUs (AMD EPYC).", "RPBE single point on a slab in our DFT code, with a search for lower electronic states, 2 runs (64 to 72 atoms): 15 to 528 s each on 16 vCPUs (AMD EPYC).", "searches for saddles and their ends with a learned potential, and not DFT (72 atoms): 25 s on one shared H100.", "rev-vdW-DF2 force constants of an adsorbate by finite differences in our DFT code, 2 runs (72 atoms): 466 to 490 s each on 16 vCPUs (AMD EPYC)."]}